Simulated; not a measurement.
{"formula": "UFe2B6", "space_group": "Immm", "property": "Bader charges", "method": {"name": "r²SCAN, with Bader's analysis of the density", "program": "our DFT code", "known_error": "In our tests on over 100 crystals, our DFT code's and VASP's mean charges of an element differed by 0.01 e in the median, and by about 0.3 e at most, in perchlorates, where our DFT code's match a calculation with all the electrons."}, "notes": ["A Bader charge is not an oxidation state: in a salt it's usually smaller, and in an alloy it also counts how the atoms share the space.", "Our own script averages the atoms' charges, and gives any maximum of the density on a bond between two like atoms of a non-metal or metalloid to those atoms.", "Electrons between the atoms, as in an electride, count as an atom's unless the density has a maximum there.", "The values leave out spin–orbit coupling.", "The remaining notes are on the crystal's structure and ground state.", "A partly filled 5f shell has several states in r²SCAN, and a calculation can end in one that is up to 0.1 eV per atom above the lowest, with another gap and another ranking of the magnetic orders. In our tests, r²SCAN's volumes for metals with moments on uranium ran from 4% too small to 7% too large.", "DFT can miss strong correlation in the 5f bands of uranium, so the real states at the Fermi level may be quite different.", "r²SCAN can give a metal moments that are too large, or that the real one lacks, and can choose the wrong order."], "caution": "The crystal's structure or ground state is in some doubt; see the notes after the results.", "structure": {"cell": {"a": 3.07, "b": 6.266, "c": 8.272}, "sites": [["U", "2a", 0, 0, 0], ["Fe", "4j", 0.5, 0, 0.3453], ["B", "4h", 0, 0.1442, 0.5], ["B", "8l", 0, 0.2413, 0.3057]], "relaxed_in": "r²SCAN", "starting_structure": "a calculated one from the Materials Project"}, "values": {"mean_charges_e": {"U": 1.62, "Fe": 0.51, "B": -0.44}, "mean_basin_volumes_Å3": {"U": 16.8, "Fe": 8.8, "B": 7.5}}, "ground_state": {"method": "r²SCAN", "program": "our DFT code", "energy_above_hull_meV_per_atom": 0, "magnetic_order": "antiferromagnetic", "kind_of_order_is_decided_in_this_method": false}, "notes_on_the_results": {"notes": ["The remaining notes are on the crystal's structure and ground state.", "The ground state's moments on uranium are the spins alone, without the orbital moments that spin–orbit coupling brings. The real moments on uranium, and their order, may be quite different, and in many such metals they vanish.", "The magnetic order is undecided, since the lowest states are too close to rank with confidence."]}, "run_times": {"this_property": ["Our DFT code, r²SCAN single point with Bader charges (18 atoms, 560 k-points, spin-polarised): 2.2 min on 16 vCPUs (AMD EPYC)."]}}